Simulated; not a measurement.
{"formula": "Ba8PdAu4", "space_group": "R-3m", "property": "orbital make-up of the electronic states", "method": {"name": "r²SCAN, with Löwdin's projections of the states", "program": "our DFT code", "known_error": "In our tests on 61 crystals, our DFT code and VASP agreed within 0.05 eV on a centre and 1 point on a share nine times in ten, but another choice of orbitals often changes a share by 10 to 60% of itself, and typically moves a centre by 0.1 eV, or by 0.3 for an early metal's d and 0.7 for a metal's p."}, "notes": ["Our DFT code projects the states on free atoms' orbitals, made orthogonal by Löwdin's method, and our own script averages over energy, so counts and shares are approximate.", "A shell's centre is the mean energy of the middle 80% of its filled states, over all its element's atoms, and its marks are the means around their 10% and 90% points. Its count includes its share of the bonds, so a formally empty shell has one too.", "Energies are from the Fermi level, and states are counted down to −12 eV, or −17 for Ba 5p. A shell may have gaps between its marks, so its centre is a mean and needn't be a level. Weight in a distant band can pull a mark far out, and the centre too.", "Densities of states are of both spins, and are converged to about 5%, except beside narrow peaks and in dips. Those at the Fermi level are averaged over about 0.1 eV, so beside a steep edge they take in its tail.", "The rest of the states lies in shells that aren't named, such as most elements' outer s, or in no orbital, as between the atoms. Most metals' empty p shells aren't projected on, so their neighbours' counts and shares take in part of that weight.", "The empty d shell of Ba is projected on for the shares, and not for the counts.", "The d shell of Ba is wide enough to take in part of the neighbours' states, so its weight at the Fermi level can be too high.", "These states are calculated without spin–orbit coupling, which would split Au 5d and Ba 5p."], "values": {"filled_shells": {"Ba 5p": {"electrons_per_atom": 6.0, "centre_eV": -14.47, "lower_mark_eV": -14.7, "upper_mark_eV": -14.3}, "Pd 4d": {"electrons_per_atom": 9.7, "centre_eV": -2.69, "lower_mark_eV": -2.8, "upper_mark_eV": -2.6}, "Au 5d": {"electrons_per_atom": 9.8, "centre_eV": -4.88, "lower_mark_eV": -5.0, "upper_mark_eV": -4.6}}, "states_at_the_fermi_level_per_eV_per_atom": 0.68, "mean_states_per_eV_per_atom_in_ranges_from_the_fermi_level": {"−1.5 to 0 eV": 0.51, "−0.3 to 0 eV": 0.73, "0 to 0.3 eV": 0.76, "0 to 1.5 eV": 1.37}, "shares_at_the_fermi_level_percent": {"Ba 5d": 64, "Au 5d": 1, "the rest": 34}, "states_at_the_fermi_level_per_eV_per_atom_of_its_element": {"Ba 5d": 0.71, "Pd 4d": 0.042, "Au 5d": 0.017}}, "structure": {"cell": {"a": 9.413, "c": 22.772}, "sites": [["Ba", "6c", 0, 0, 0.244], ["Ba", "18h", 0.1604, 0.8396, 0.0843], ["Pd", "3a", 0, 0, 0], ["Au", "3b", 0, 0, 0.5], ["Au", "9d", 0.5, 0, 0.5]], "relaxed_in": "r²SCAN", "starting_structure": "a calculated one from the Alexandria database"}, "ground_state": {"method": "r²SCAN", "program": "our DFT code", "energy_above_hull_meV_per_atom": 21, "magnetic_order": "none"}, "notes_on_the_results": {"notes": ["Within 1.5 eV of the Fermi level the density of states, per eV and atom and averaged over about 0.1 eV, is highest (2.01) at +1.15 eV. Unaveraged, it is under 0.002, as in a gap or a very light band, from about −1.53 to −1.33 eV."]}, "run_times": {"this_property": ["Our DFT code, r²SCAN single point with density of states, 2 runs (13 atoms, 5×5×5 k-mesh, 9×9×9 k-mesh for the density of states): 47 s each on 16 vCPUs (AMD EPYC).", "Of these, the runs added for the analysis of the shells (methods run: r²SCAN) used 13 vCPU-minutes.", "Of these, the runs added for the analysis of the Fermi level (methods run: r²SCAN) used 13 vCPU-minutes.", "A calculation may also rest on runs that weren't added for it."]}}